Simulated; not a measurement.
{"formula": "Ca2Ti3O8", "space_group": "C2/m", "property": "orbital make-up of the electronic states", "method": {"name": "r²SCAN, with Löwdin's projections of the states", "program": "our DFT code", "known_error": "In our tests on 61 crystals, our DFT code and VASP agreed within 0.05 eV on a centre and 1 point on a share nine times in ten, but another choice of orbitals often changes a share by 10 to 60% of itself, and typically moves a centre by 0.1 eV, or by 0.3 for an early metal's d and 0.7 for a metal's p."}, "notes": ["Our DFT code projects the states on free atoms' orbitals, made orthogonal by Löwdin's method, and our own script averages over energy, so counts and shares are approximate.", "A shell's centre is the mean energy of the middle 80% of its filled states, over all its element's atoms, and its marks are the means around their 10% and 90% points. Its count includes its share of the bonds, so a formally empty shell has one too.", "What a shell has below the lowest energy that is counted, as in the 2s bands of N, O and F, is left out, so its count can be short.", "Energies are from the valence-band top, and states are counted down to −12 eV. A shell may have gaps between its marks, so its centre is a mean and needn't be a level. Weight in a distant band can pull a mark far out, and the centre too.", "The shares of the highest filled and the lowest empty state are means over any states that are degenerate with them. Those within 0.3 eV can differ, since a flatter band nearby can outweigh that state.", "The rest of the states lies in shells that aren't named, such as most elements' outer s, or in no orbital, as between the atoms. Most metals' empty p shells aren't projected on, so their neighbours' counts and shares take in part of that weight.", "The empty d shell of Ca is projected on for the shares, and not for the counts.", "The d shell of Ca is wide enough to take in part of the neighbours' states, so its weight in the filled states can be too high.", "The remaining notes are on the crystal's structure and ground state.", "In a wide-gap oxide of Ti, V, Nb, Ta, Mo or W, the gap in r²SCAN is typically 0 to 15% below the measured edge of absorption, by our tests."], "structure": {"cell": {"a": 11.134, "b": 6.07, "c": 5.05, "beta": 110.51}, "sites": [["Ca", "4i", 0.2747, 0, 0.8382], ["Ti", "2a", 0, 0, 0], ["Ti", "4h", 0, 0.2662, 0.5], ["O", "4i", 0.0994, 0, 0.4054], ["O", "4i", 0.3965, 0, 0.548], ["O", "8j", 0.1037, 0.2201, 0.8933]], "relaxed_in": "r²SCAN", "starting_structure": "a calculated one from the Materials Project"}, "values": {"filled_shells": {"Ti 3d": {"electrons_per_atom": 1.9, "centre_eV": -2.89, "lower_mark_eV": -3.8, "upper_mark_eV": -1.4}, "O 2p": {"electrons_per_atom": 5.0, "centre_eV": -1.96, "lower_mark_eV": -3.5, "upper_mark_eV": -0.4}}, "shares_within_0.3_eV_of_the_valence_band_top_percent": {"O 2p": 95, "Ca 3d": 2, "Ti 3d": 2, "the rest": 2}, "shares_within_0.3_eV_of_the_conduction_band_bottom_percent": {"Ti 3d": 83, "O 2p": 13, "Ca 3d": 2, "the rest": 2}, "shares_of_the_highest_filled_state_percent": {"O 2p": 98, "Ca 3d": 1, "the rest": 1}, "shares_of_the_lowest_empty_state_percent": {"Ti 3d": 81, "O 2p": 14, "Ca 3d": 4, "the rest": 1}}, "ground_state": {"method": "r²SCAN", "program": "our DFT code", "energy_above_hull_meV_per_atom": 9, "magnetic_order": "none"}, "run_times": {"this_property": ["Our DFT code, r²SCAN single point with density of states, 2 runs (13 atoms, 150 k-points, 1,452-point k-mesh for the density of states): 19 to 24 s each on 16 vCPUs (AMD EPYC).", "Of these, the runs added for the analysis of the shells (methods run: r²SCAN) used 6.4 vCPU-minutes.", "Of these, the runs added for the analysis of the band edges (methods run: r²SCAN) used 5.1 vCPU-minutes.", "A calculation may also rest on runs that weren't added for it."]}}